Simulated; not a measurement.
{"formula": "As2Se2Cl", "space_group": "P-1", "property": "Bader charges", "method": {"name": "r²SCAN+rVV10, with Bader's analysis of the density", "program": "our DFT code", "known_error": "In our tests on over 100 crystals, our DFT code's and VASP's mean charges of an element differed by 0.01 e in the median, and by about 0.3 e at most, in perchlorates, where our DFT code's match a calculation with all the electrons."}, "notes": ["Sites are numbered by element in the order of the structure's list, and are given only where an element's atoms differ by 0.05 e or more.", "A Bader charge is not an oxidation state: in a salt it's usually smaller, and in an alloy it also counts how the atoms share the space.", "Our own script averages the atoms' charges, and gives any maximum of the density on a bond between two like atoms of a non-metal or metalloid to those atoms.", "The remaining notes are on the crystal's structure and ground state.", "The gap in r²SCAN+rVV10 is typically 20 to 30% too narrow, by our tests."], "structure": {"cell": {"a": 5.543, "b": 6.893, "c": 7.946, "alpha": 79.08, "beta": 78.55, "gamma": 84.08}, "sites": [["As", "2i", 0.0483, 0.1728, 0.4229], ["As", "2i", 0.204, 0.3132, 0.9302], ["Se", "2i", 0.1644, 0.0307, 0.1665], ["Se", "2i", 0.2207, 0.5692, 0.0947], ["Cl", "2i", 0.3473, 0.7275, 0.5801]], "relaxed_in": "r²SCAN+rVV10", "starting_structure": "a calculated one from the Alexandria database"}, "values": {"mean_charges_e": {"As": 0.62, "Se": -0.37, "Cl": -0.5}, "charges_of_unlike_sites_e": {"As1": 0.65, "As2": 0.59}, "mean_basin_volumes_Å3": {"As": 24.3, "Se": 31.5, "Cl": 33.6}}, "ground_state": {"method": "r²SCAN+rVV10", "program": "our DFT code", "energy_above_hull_meV_per_atom": 63, "magnetic_order": "none"}, "run_times": {"this_property": ["Our DFT code, r²SCAN+rVV10 single point with Bader charges (10 atoms, 144 k-points): 22 s on 16 vCPUs (Intel Xeon)."]}}